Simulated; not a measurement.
{"material": "ScIr on InP(001)", "family": "metallic compounds on III–V and II–VI semiconductors", "design": {"semiconductor": "InP", "face": "(001)", "contact": "ScIr"}, "name": "ScIr on InP(001)", "semiconductor": "InP", "semiconductor_face": "(001)", "contact": "ScIr", "contact_structure": "relaxed from COD 1537629", "contact_space_group": "Pm-3m", "spin": "none, so any magnetic order is left out", "terminating_element": null, "segregated_element": null, "method": "Periodic cells of alternating semiconductor and contact, each with two interfaces and its own orientation of the contact, which takes the strain. The learned potential PET-MAD chose each cell's endings and arrangement. Our DFT code then relaxed all but the semiconductor's middle in r²SCAN (PAW, 480 eV). A barrier joins r²SCAN's Fermi level to the bulk's HSE06 band edges through the electrostatic potential in that middle, with spin–orbit coupling in the valence edge. It and the interface energy are means of the cell's two interfaces. The interface energy is against the bulk semiconductor and the strained contact, whose strain energy is the learned potential's, at the chemical potentials given, which are in the middle of any range that is left free, and against the pure element for any added atoms. That with no reservoir has each cell at the potentials that favour it least, of those that the two crystals allow. A relaxation has settled once its forces are under 0.12 eV/Å and the next step promises under 0.03 eV, or once they are under 0.35 eV/Å and two steps have gained under 0.03 eV.", "check_against_measurements": {"summary": "This method failed its comparison with measurements on such contacts. Against 47 published barriers of cleanly laid contacts on III–V crystals, nearly all pure metals and two on an antimony-covered face, it was 0.30 eV off (root mean square), and 0.19 eV too low on average. The difference between two contacts on one crystal was 0.22 eV off, which is worse than the 0.17 eV of predicting none, though the difference between two semiconductors under one metal did beat that. These compounds, the ordered alloys and interface energies are unchecked. So these values are this method's, and aren't known to be a real contact's.", "properties": {}}, "notes": ["every interface is clean and at 0 K; the search lets the outer 3 to 4 Å of each crystal mix, which for a reactive metal can take up most or all of the contact, as that may be only 11 Å thick", "the search is short and can miss the lowest arrangement, and the barriers have no image lowering or band bending", "the k-mesh is shifted to leave out the zone's centre, so states at a band's very edge aren't sampled; a negative barrier means that the Fermi level lies in the band, and its size is rough", "VASP supplied the band edges' small steps from the k-mesh to the true extrema, and the spin–orbit shift"], "caution": "Some of these results are doubtful; see the notes after them.", "electron_barrier_eV": 0.23, "hole_barrier_eV": 1.11, "hse06_band_gap_eV": 1.34, "interface_energy_J_per_m2": 0.25, "interface_energy_with_no_reservoir_J_per_m2": 1.27, "values_are": "means over the cells", "cells_without_a_result": 0, "barrier_standard_error_eV": 0.09, "barrier_standard_error_is": "from these cells' scatter", "chemical_potentials_against_the_elements_eV": {"In": -0.38, "P": -0.38, "Sc": -1.14, "Ir": -1.14}, "cells": [{"contact_face": "(100)", "contact_strains_percent": [-3.1, -3.1], "area_angstrom2": 87.1, "formula": "In40Ir36P46Sc47", "electron_barrier_eV": 0.08, "hole_barrier_eV": 1.26, "interface_energy_J_per_m2": 0.14, "rough_electron_barriers_at_the_semiconductors_upper_and_lower_faces_from_the_field_in_its_middle_eV": [-0.08, 0.24], "k_mesh": [4, 4, 1], "largest_force_eV_per_angstrom": 0.076, "relaxation_settled": true, "thickest_mixed_layer_angstrom": 1.6, "contact_atoms": 83, "contact_atoms_over_3.6_angstrom_from_the_semiconductors": 55, "structure_from_the_learned_potential": {"lattice_angstrom": [[4.174, 8.349, 0.0], [-8.349, 4.174, 0.0], [0.412, 4.591, 41.186]], "species": ["Ir", "Ir", "Ir", "Ir", "Ir", "Ir", "Ir", "Ir", "Ir", "Sc", "Sc", "Sc", "Sc", "Sc", "Sc", "Sc", "Sc", "Sc", "P", "P", "P", "P", "P", "P", "In", "In", "In", "In", "In", "P", "P", "P", "P", "P", "In", "In", "In", "In", "In", "P", "P", "P", "P", "P", "In", "In", "In", "In", "In", "P", "P", "P", "P", "P", "In", "In", "In", "In", "In", "P", "P", "P", "P", "P", "In", "In", "In", "In", "In", "P", "P", "P", "P", "P", "In", "In", "In", "In", "In", "P", "P", "P", "P", "P", "In", "In", "In", "In", "In", "P", "P", "P", "P", "P", "In", "In", "In", "In", "In", "Sc", "Sc", "P", "P", "P", "P", "P", "Sc", "Sc", "Sc", "Sc", "Sc", "Sc", "Sc", "Sc", "Sc", "Ir", "Ir", "Ir", "Ir", "Ir", "Ir", "Ir", "Ir", "Ir", "Sc", "Sc", "Sc", "Sc", "Sc", "Sc", "Sc", "Sc", "Sc", "Ir", "Ir", "Ir", "Ir", "Ir", "Ir", "Ir", "Ir", "Ir", "Sc", "Sc", "Sc", "Sc", "Sc", "Sc", "Sc", "Sc", "Sc", "Ir", "Ir", "Ir", "Ir", "Ir", "Ir", "Ir", "Ir", "Ir", "Sc", "Sc", "Sc", "Sc", "Sc", "Sc", "Sc", "Sc", "Sc"], "cartesian_positions_angstrom": [[-4.039, 6.703, -15.568], [-1.264, 5.313, -15.45], [2.999, 6.745, -15.419], [1.552, 3.905, -15.432], [0.119, 1.146, -15.393], [-5.46, 3.93, -15.393], [-2.645, 9.472, -15.394], [-2.628, 2.514, -15.332], [0.182, 8.111, -15.302], [0.987, 5.985, -13.878], [-3.462, 4.696, -13.855], [-4.632, 8.695, -13.818], [-1.961, 7.274, -13.798], [-6.184, 6.064, -13.778], [-0.668, 10.153, -13.706], [-0.57, 3.362, -13.702], [-3.298, 11.626, -13.682], [2.329, 8.81, -13.534], [-2.813, 2.73, -12.466], [0.068, 8.025, -12.365], [3.152, 6.479, -12.322], [-4.134, 6.615, -12.047], [0.367, 1.524, -11.929], [-0.323, 5.976, -11.623], [-2.09, 10.491, -10.844], [-1.705, 2.04, -10.299], [-6.087, 6.194, -10.278], [1.899, 6.208, -10.168], [-2.369, 6.29, -10.142], [-2.144, 8.53, -8.972], [-6.194, 4.032, -8.934], [-2.079, 4.123, -8.82], [2.065, 8.36, -8.824], [-6.273, 8.271, -8.806], [-0.087, 8.403, -7.426], [-4.193, 4.111, -7.361], [-4.149, 8.378, -7.376], [0.06, -0.021, -7.426], [-0.01, 4.181, -7.314], [-4.18, 2.066, -5.878], [-4.164, 6.251, -5.939], [-4.172, 10.449, -5.907], [0.004, 2.056, -5.917], [-0.004, 6.308, -5.93], [2.087, 6.262, -4.428], [-2.087, 2.087, -4.428], [-2.087, 6.262, -4.428], [-2.087, 10.436, -4.428], [-6.262, 6.262, -4.428], [2.087, 8.349, -2.952], [-2.087, 4.174, -2.952], [-2.087, 8.349, -2.952], [-6.262, 4.174, -2.952], [2.087, 4.174, -2.952], [-4.174, 8.349, -1.476], [0.0, 0.0, -1.476], [0.0, 4.174, -1.476], [0.0, 8.349, -1.476], [-4.174, 4.174, -1.476], [-4.174, 10.436, 0.0], [0.0, 2.087, 0.0], [0.0, 6.262, 0.0], [-4.174, 2.087, 0.0], [-4.174, 6.262, 0.0], [-2.087, 6.262, 1.476], [-2.087, 10.436, 1.476], [-6.262, 6.262, 1.476], [2.087, 6.262, 1.476], [-2.087, 2.087, 1.476], [-2.087, 8.349, 2.952], [-6.262, 4.174, 2.952], [2.087, 4.174, 2.952], [2.087, 8.349, 2.952], [-2.087, 4.174, 2.952], [0.0, 4.174, 4.428], [0.0, 8.349, 4.428], [-4.174, 4.174, 4.428], [-4.174, 8.349, 4.428], [0.0, 0.0, 4.428], [0.009, 6.275, 5.923], [-4.187, 2.083, 5.961], [-4.194, 6.27, 5.896], [-4.202, 10.427, 5.962], [0.039, 2.075, 5.868], [-6.266, 6.228, 7.356], [2.048, 6.308, 7.456], [-2.011, 2.032, 7.334], [-2.113, 6.323, 7.325], [-2.119, 10.487, 7.451], [-2.086, 4.196, 8.675], [2.281, 8.393, 8.947], [-2.175, 8.309, 8.975], [-6.325, 8.234, 8.961], [-6.29, 4.272, 9.051], [-4.335, 9.5, 10.118], [-4.044, 3.366, 10.108], [0.116, 8.819, 10.204], [-0.171, 4.362, 10.28], [-4.13, 12.237, 10.85], [-5.996, 6.262, 11.015], [-2.389, 7.32, 11.462], [0.089, 6.48, 11.75], [-3.779, 5.071, 11.994], [-0.581, 2.877, 12.333], [-4.854, 8.327, 12.389], [-0.978, 9.805, 12.62], [-1.512, 5.038, 13.826], [2.584, 6.412, 13.86], [-2.877, 2.276, 13.841], [-0.09, 0.841, 13.877], [-5.657, 3.718, 13.871], [1.292, 3.636, 14.015], [-0.146, 7.78, 14.011], [-3.005, 9.22, 14.099], [-4.301, 6.417, 14.139], [1.969, 8.535, 15.472], [-3.642, 11.325, 15.547], [-0.822, 9.949, 15.564], [-0.85, 2.95, 15.574], [-6.427, 5.721, 15.605], [-2.202, 7.1, 15.611], [0.57, 5.706, 15.6], [-3.586, 4.283, 15.594], [-5.05, 8.552, 15.72], [1.235, 3.635, 17.363], [-4.309, 6.413, 17.369], [-1.523, 5.017, 17.325], [-0.152, 0.863, 17.322], [-5.701, 3.629, 17.318], [-2.915, 2.237, 17.306], [2.638, 6.453, 17.336], [-2.91, 9.226, 17.349], [-0.128, 7.834, 17.321], [0.555, 5.739, 18.997], [-5.006, 8.52, 19.019], [-2.216, 7.126, 18.976], [-0.84, 2.94, 19.015], [-6.405, 5.72, 19.004], [-3.613, 4.326, 18.984], [1.948, 8.522, 19.008], [-3.616, 11.303, 19.004], [-0.828, 9.906, 19.014], [1.254, 3.641, 20.688], [-4.308, 6.422, 20.683], [-1.532, 5.035, 20.678], [-0.137, 0.86, 20.694], [-5.698, 3.64, 20.688], [-2.92, 2.252, 20.69], [2.644, 6.427, 20.692], [-2.918, 9.206, 20.689], [-0.142, 7.82, 20.688], [0.538, 5.73, 22.35], [-5.008, 8.497, 22.374], [-2.231, 7.108, 22.344], [-0.836, 2.965, 22.356], [-6.382, 5.736, 22.371], [-3.603, 4.348, 22.349], [1.94, 8.521, 22.378], [-3.611, 11.292, 22.357], [-0.826, 9.902, 22.386], [1.244, 3.653, 24.044], [-4.285, 6.407, 24.084], [-1.543, 5.047, 24.097], [-0.13, 0.88, 24.015], [-5.667, 3.651, 24.032], [-2.901, 2.284, 24.041], [2.618, 6.415, 24.012], [-2.926, 9.172, 24.027], [-0.168, 7.801, 24.058]]}, "structure_relaxed_in_r2scan": {"lattice_angstrom": [[4.174, 8.349, 0.0], [-8.349, 4.174, 0.0], [0.412, 4.588, 41.065]], "species": ["Ir", "Ir", "Ir", "Ir", "Ir", "Ir", "Ir", "Ir", "Ir", "Sc", "Sc", "Sc", "Sc", "Sc", "Sc", "Sc", "Sc", "Sc", "P", "P", "P", "P", "P", "P", "In", "In", "In", "In", "In", "P", "P", "P", "P", "P", "In", "In", "In", "In", "In", "P", "P", "P", "P", "P", "In", "In", "In", "In", "In", "P", "P", "P", "P", "P", "In", "In", "In", "In", "In", "P", "P", "P", "P", "P", "In", "In", "In", "In", "In", "P", "P", "P", "P", "P", "In", "In", "In", "In", "In", "P", "P", "P", "P", "P", "In", "In", "In", "In", "In", "P", "P", "P", "P", "P", "In", "In", "In", "In", "In", "Sc", "Sc", "P", "P", "P", "P", "P", "Sc", "Sc", "Sc", "Sc", "Sc", "Sc", "Sc", "Sc", "Sc", "Ir", "Ir", "Ir", "Ir", "Ir", "Ir", "Ir", "Ir", "Ir", "Sc", "Sc", "Sc", "Sc", "Sc", "Sc", "Sc", "Sc", "Sc", "Ir", "Ir", "Ir", "Ir", "Ir", "Ir", "Ir", "Ir", "Ir", "Sc", "Sc", "Sc", "Sc", "Sc", "Sc", "Sc", "Sc", "Sc", "Ir", "Ir", "Ir", "Ir", "Ir", "Ir", "Ir", "Ir", "Ir", "Sc", "Sc", "Sc", "Sc", "Sc", "Sc", "Sc", "Sc", "Sc"], "cartesian_positions_angstrom": [[-4.038, 6.703, -15.52], [-1.256, 5.312, -15.421], [2.994, 6.729, -15.418], [1.559, 3.906, -15.427], [0.136, 1.134, -15.392], [-5.45, 3.923, -15.402], [-2.64, 9.467, -15.389], [-2.634, 2.51, -15.324], [0.168, 8.087, -15.3], [1.005, 5.968, -13.876], [-3.469, 4.703, -13.849], [-4.635, 8.694, -13.809], [-1.982, 7.275, -13.788], [-6.179, 6.055, -13.795], [-0.676, 10.166, -13.728], [-0.547, 3.357, -13.729], [-3.289, 11.611, -13.726], [2.369, 8.807, -13.538], [-2.8, 2.732, -12.473], [0.088, 8.03, -12.402], [3.172, 6.5, -12.278], [-4.148, 6.607, -12.002], [0.358, 1.537, -11.91], [-0.306, 6.008, -11.616], [-2.131, 10.51, -10.878], [-1.672, 2.039, -10.304], [-6.089, 6.198, -10.271], [1.893, 6.209, -10.159], [-2.369, 6.299, -10.146], [-2.148, 8.538, -8.977], [-6.208, 4.032, -8.93], [-2.083, 4.129, -8.82], [2.058, 8.368, -8.811], [-6.277, 8.277, -8.786], [-0.095, 8.406, -7.429], [-4.2, 4.105, -7.369], [-4.141, 8.377, -7.378], [0.057, -0.019, -7.423], [-0.017, 4.185, -7.314], [-4.182, 2.066, -5.866], [-4.166, 6.249, -5.93], [-4.173, 10.45, -5.894], [-0.001, 2.06, -5.904], [-0.006, 6.313, -5.916], [2.087, 6.262, -4.428], [-2.087, 2.087, -4.428], [-2.087, 6.262, -4.428], [-2.087, 10.436, -4.428], [-6.262, 6.262, -4.428], [2.087, 8.349, -2.952], [-2.087, 4.174, -2.952], [-2.087, 8.349, -2.952], [-6.262, 4.174, -2.952], [2.087, 4.174, -2.952], [-4.174, 8.349, -1.476], [0.0, 0.0, -1.476], [0.0, 4.174, -1.476], [0.0, 8.349, -1.476], [-4.174, 4.174, -1.476], [-4.174, 10.436, 0.0], [0.0, 2.087, 0.0], [0.0, 6.262, 0.0], [-4.174, 2.087, 0.0], [-4.174, 6.262, 0.0], [-2.087, 6.262, 1.476], [-2.087, 10.436, 1.476], [-6.262, 6.262, 1.476], [2.087, 6.262, 1.476], [-2.087, 2.087, 1.476], [-2.087, 8.349, 2.952], [-6.262, 4.174, 2.952], [2.087, 4.174, 2.952], [2.087, 8.349, 2.952], [-2.087, 4.174, 2.952], [0.0, 4.174, 4.428], [0.0, 8.349, 4.428], [-4.174, 4.174, 4.428], [-4.174, 8.349, 4.428], [0.0, 0.0, 4.428], [-0.006, 6.277, 5.907], [-4.184, 2.088, 5.956], [-4.212, 6.27, 5.891], [-4.203, 10.432, 5.956], [0.033, 2.076, 5.864], [-6.277, 6.217, 7.383], [2.032, 6.328, 7.448], [-2.007, 2.024, 7.361], [-2.126, 6.336, 7.33], [-2.118, 10.507, 7.46], [-2.087, 4.208, 8.667], [2.266, 8.382, 8.966], [-2.185, 8.332, 8.972], [-6.348, 8.264, 8.935], [-6.329, 4.265, 9.066], [-4.359, 9.479, 10.1], [-4.064, 3.403, 10.09], [0.106, 8.854, 10.234], [-0.186, 4.41, 10.284], [-4.138, 12.209, 10.88], [-6.096, 6.348, 11.063], [-2.435, 7.298, 11.44], [0.055, 6.501, 11.75], [-3.818, 5.07, 12.012], [-0.445, 2.817, 12.242], [-4.84, 8.314, 12.389], [-0.95, 9.801, 12.686], [-1.48, 5.018, 13.861], [2.618, 6.397, 13.94], [-2.849, 2.266, 13.879], [-0.086, 0.848, 13.951], [-5.651, 3.709, 13.932], [1.312, 3.642, 14.052], [-0.128, 7.758, 14.049], [-3.008, 9.203, 14.131], [-4.295, 6.412, 14.172], [1.976, 8.516, 15.52], [-3.625, 11.308, 15.582], [-0.818, 9.912, 15.58], [-0.834, 2.937, 15.595], [-6.404, 5.708, 15.633], [-2.198, 7.084, 15.642], [0.573, 5.69, 15.616], [-3.57, 4.27, 15.602], [-5.029, 8.524, 15.735], [1.249, 3.625, 17.368], [-4.301, 6.401, 17.384], [-1.517, 5.006, 17.338], [-0.138, 0.851, 17.329], [-5.689, 3.624, 17.323], [-2.904, 2.232, 17.307], [2.648, 6.437, 17.341], [-2.907, 9.212, 17.359], [-0.118, 7.816, 17.332], [0.56, 5.725, 18.975], [-5.002, 8.505, 18.989], [-2.208, 7.109, 18.972], [-0.832, 2.932, 18.988], [-6.396, 5.71, 18.982], [-3.603, 4.317, 18.979], [1.955, 8.514, 18.974], [-3.607, 11.294, 18.97], [-0.816, 9.897, 18.975], [1.261, 3.634, 20.649], [-4.305, 6.415, 20.656], [-1.522, 5.025, 20.658], [-0.13, 0.85, 20.649], [-5.696, 3.631, 20.65], [-2.913, 2.243, 20.648], [2.652, 6.419, 20.644], [-2.916, 9.202, 20.646], [-0.131, 7.81, 20.647], [0.548, 5.724, 22.299], [-5.003, 8.494, 22.311], [-2.221, 7.103, 22.31], [-0.829, 2.952, 22.304], [-6.382, 5.724, 22.312], [-3.6, 4.336, 22.316], [1.946, 8.511, 22.308], [-3.609, 11.284, 22.294], [-0.822, 9.893, 22.313], [1.256, 3.643, 23.947], [-4.298, 6.407, 23.991], [-1.529, 5.035, 24.023], [-0.124, 0.86, 23.925], [-5.678, 3.633, 23.949], [-2.898, 2.258, 23.947], [2.628, 6.412, 23.922], [-2.924, 9.184, 23.939], [-0.15, 7.805, 23.967]]}}, {"contact_face": "(100)", "contact_strains_percent": [2.8, 2.8], "area_angstrom2": 87.1, "formula": "In40Ir32P46Sc41", "electron_barrier_eV": 0.09, "hole_barrier_eV": 1.25, "interface_energy_J_per_m2": 0.17, "rough_electron_barriers_at_the_semiconductors_upper_and_lower_faces_from_the_field_in_its_middle_eV": [0.02, 0.15], "k_mesh": [4, 4, 1], "largest_force_eV_per_angstrom": 0.056, "relaxation_settled": true, "thickest_mixed_layer_angstrom": 1.8, "contact_atoms": 73, "contact_atoms_over_3.6_angstrom_from_the_semiconductors": 45, "structure_from_the_learned_potential": {"lattice_angstrom": [[4.174, 8.349, 0.0], [-8.349, 4.174, 0.0], [-0.844, -4.808, 39.407]], "species": ["Sc", "Sc", "Sc", "Sc", "Sc", "Sc", "Sc", "Sc", "Ir", "Ir", "Ir", "Ir", "Ir", "Ir", "Ir", "Ir", "Sc", "Sc", "Sc", "Sc", "Sc", "Sc", "Sc", "Sc", "P", "P", "P", "P", "P", "P", "In", "In", "In", "In", "In", "P", "P", "P", "P", "P", "In", "In", "In", "In", "In", "P", "P", "P", "P", "P", "In", "In", "In", "In", "In", "P", "P", "P", "P", "P", "In", "In", "In", "In", "In", "P", "P", "P", "P", "P", "In", "In", "In", "In", "In", "P", "P", "P", "P", "P", "In", "In", "In", "In", "In", "P", "P", "P", "P", "P", "In", "In", "In", "In", "In", "P", "P", "P", "P", "P", "In", "In", "In", "In", "Sc", "In", "P", "P", "P", "P", "P", "Sc", "Sc", "Sc", "Sc", "Sc", "Sc", "Sc", "Sc", "Ir", "Ir", "Ir", "Ir", "Ir", "Ir", "Ir", "Ir", "Sc", "Sc", "Sc", "Sc", "Sc", "Sc", "Sc", "Sc", "Ir", "Ir", "Ir", "Ir", "Ir", "Ir", "Ir", "Ir", "Sc", "Sc", "Sc", "Sc", "Sc", "Sc", "Sc", "Sc", "Ir", "Ir", "Ir", "Ir", "Ir", "Ir", "Ir", "Ir"], "cartesian_positions_angstrom": [[-0.038, 9.436, -16.609], [-4.198, 11.542, -16.603], [1.008, 6.312, -16.576], [-1.069, 2.146, -16.567], [-5.245, 4.24, -16.53], [-3.166, 8.391, -16.536], [-2.13, 5.267, -16.532], [-6.277, 7.368, -16.527], [2.06, 8.403, -15.032], [-0.026, 4.229, -15.03], [-2.119, 10.493, -15.005], [-1.122, 7.333, -14.987], [-5.217, 9.446, -14.98], [-3.195, 3.188, -14.98], [-7.282, 5.301, -14.96], [-4.206, 6.313, -14.912], [-0.063, 9.424, -13.528], [-4.173, 11.563, -13.516], [-1.121, 2.099, -13.428], [1.066, 6.363, -13.418], [-2.169, 5.262, -13.304], [-6.235, 7.364, -13.293], [-3.107, 8.477, -13.295], [-5.309, 4.157, -13.286], [-0.028, 4.231, -12.53], [-5.16, 9.604, -12.324], [-3.242, 3.028, -12.323], [-0.926, 7.426, -12.3], [-7.51, 5.208, -12.239], [-4.192, 6.308, -12.005], [-2.102, 10.431, -10.758], [1.56, 6.206, -10.35], [-1.697, 2.099, -10.358], [-2.226, 6.368, -10.207], [-6.099, 6.148, -10.191], [2.088, 8.332, -8.916], [-2.123, 8.515, -8.885], [-2.042, 4.189, -8.871], [-6.22, 3.999, -8.883], [-6.302, 8.317, -8.86], [-0.006, 8.386, -7.415], [-4.155, 4.147, -7.383], [-4.19, 8.376, -7.383], [0.007, -0.032, -7.419], [0.0, 4.169, -7.323], [-4.166, 2.082, -5.902], [-4.172, 6.26, -5.936], [-4.181, 10.441, -5.906], [-0.002, 2.053, -5.918], [0.004, 6.291, -5.924], [2.087, 6.262, -4.428], [-2.087, 2.087, -4.428], [-2.087, 6.262, -4.428], [-2.087, 10.436, -4.428], [-6.262, 6.262, -4.428], [2.087, 8.349, -2.952], [-2.087, 4.174, -2.952], [-2.087, 8.349, -2.952], [-6.262, 4.174, -2.952], [2.087, 4.174, -2.952], [-4.174, 8.349, -1.476], [0.0, 0.0, -1.476], [0.0, 4.174, -1.476], [0.0, 8.349, -1.476], [-4.174, 4.174, -1.476], [-4.174, 10.436, 0.0], [0.0, 2.087, 0.0], [0.0, 6.262, 0.0], [-4.174, 2.087, 0.0], [-4.174, 6.262, 0.0], [-2.087, 6.262, 1.476], [-2.087, 10.436, 1.476], [-6.262, 6.262, 1.476], [2.087, 6.262, 1.476], [-2.087, 2.087, 1.476], [-2.087, 8.349, 2.952], [-6.262, 4.174, 2.952], [2.087, 4.174, 2.952], [2.087, 8.349, 2.952], [-2.087, 4.174, 2.952], [0.0, 4.174, 4.428], [0.0, 8.349, 4.428], [-4.174, 4.174, 4.428], [-4.174, 8.349, 4.428], [0.0, 0.0, 4.428], [-0.001, 6.247, 5.893], [-4.203, 2.081, 5.894], [-4.115, 6.265, 5.927], [-4.158, 10.447, 5.906], [-0.039, 2.094, 5.968], [-6.225, 6.235, 7.342], [2.089, 6.221, 7.307], [-2.188, 2.113, 7.422], [-2.017, 6.22, 7.444], [-2.089, 10.418, 7.396], [-2.055, 8.346, 8.861], [-6.139, 4.173, 8.866], [1.882, 8.268, 8.915], [-2.162, 4.162, 9.012], [-6.149, 8.365, 8.958], [0.002, 0.458, 10.036], [-0.048, 3.294, 10.21], [-4.21, 5.124, 10.409], [-0.254, 9.144, 10.563], [1.91, 6.229, 10.597], [-3.908, 8.13, 10.635], [-0.064, 6.782, 12.135], [3.319, 7.641, 12.305], [1.37, 3.77, 12.4], [-2.017, 2.627, 12.421], [-6.002, 4.501, 12.426], [0.2, 1.544, 13.169], [-4.915, 6.72, 13.272], [1.126, 8.828, 13.331], [-2.923, 10.722, 13.347], [-0.936, 4.706, 13.406], [-1.999, 7.78, 13.466], [-4.016, 3.535, 13.559], [2.275, 5.726, 13.646], [3.34, 7.824, 14.941], [1.199, 3.596, 14.959], [-6.102, 4.63, 14.978], [-2.968, 5.705, 14.982], [0.129, 6.765, 15.0], [-0.903, 9.801, 15.005], [-1.884, 2.542, 15.005], [-4.007, 8.806, 15.045], [0.182, 1.512, 16.514], [-5.058, 6.719, 16.541], [1.224, 8.819, 16.556], [-2.961, 10.905, 16.565], [-0.882, 4.64, 16.566], [-4.009, 3.589, 16.612], [-1.934, 7.769, 16.624], [2.258, 5.694, 16.633], [-6.098, 4.64, 18.124], [-0.872, 9.852, 18.158], [-1.91, 2.545, 18.122], [3.307, 7.782, 18.125], [-4.011, 8.816, 18.172], [-2.968, 5.68, 18.145], [0.168, 6.734, 18.146], [1.211, 3.594, 18.098], [-2.962, 10.903, 19.718], [-1.924, 7.77, 19.734], [1.214, 8.814, 19.713], [2.257, 5.684, 19.724], [-5.051, 6.727, 19.691], [-4.007, 3.594, 19.722], [-0.878, 4.635, 19.692], [0.17, 1.509, 19.69], [-6.088, 4.638, 21.288], [-0.874, 9.857, 21.286], [-1.926, 2.542, 21.28], [3.302, 7.772, 21.282], [-3.996, 8.823, 21.307], [-2.963, 5.681, 21.269], [0.163, 6.729, 21.29], [1.212, 3.594, 21.24]]}, "structure_relaxed_in_r2scan": {"lattice_angstrom": [[4.174, 8.349, 0.0], [-8.349, 4.174, 0.0], [-0.585, -4.835, 39.308]], "species": ["Sc", "Sc", "Sc", "Sc", "Sc", "Sc", "Sc", "Sc", "Ir", "Ir", "Ir", "Ir", "Ir", "Ir", "Ir", "Ir", "Sc", "Sc", "Sc", "Sc", "Sc", "Sc", "Sc", "Sc", "P", "P", "P", "P", "P", "P", "In", "In", "In", "In", "In", "P", "P", "P", "P", "P", "In", "In", "In", "In", "In", "P", "P", "P", "P", "P", "In", "In", "In", "In", "In", "P", "P", "P", "P", "P", "In", "In", "In", "In", "In", "P", "P", "P", "P", "P", "In", "In", "In", "In", "In", "P", "P", "P", "P", "P", "In", "In", "In", "In", "In", "P", "P", "P", "P", "P", "In", "In", "In", "In", "In", "P", "P", "P", "P", "P", "In", "In", "In", "In", "Sc", "In", "P", "P", "P", "P", "P", "Sc", "Sc", "Sc", "Sc", "Sc", "Sc", "Sc", "Sc", "Ir", "Ir", "Ir", "Ir", "Ir", "Ir", "Ir", "Ir", "Sc", "Sc", "Sc", "Sc", "Sc", "Sc", "Sc", "Sc", "Ir", "Ir", "Ir", "Ir", "Ir", "Ir", "Ir", "Ir", "Sc", "Sc", "Sc", "Sc", "Sc", "Sc", "Sc", "Sc", "Ir", "Ir", "Ir", "Ir", "Ir", "Ir", "Ir", "Ir"], "cartesian_positions_angstrom": [[-0.3, 9.486, -16.56], [-4.466, 11.594, -16.536], [0.74, 6.375, -16.52], [-1.334, 2.2, -16.547], [-5.515, 4.285, -16.473], [-3.442, 8.446, -16.464], [-2.405, 5.32, -16.478], [-6.547, 7.434, -16.479], [1.81, 8.455, -14.988], [-0.305, 4.294, -15.018], [-2.394, 10.565, -14.946], [-1.376, 7.385, -14.98], [-5.523, 9.555, -14.948], [-3.46, 3.224, -14.933], [-7.553, 5.335, -14.943], [-4.526, 6.345, -14.89], [-0.299, 9.484, -13.513], [-4.444, 11.677, -13.411], [-1.357, 2.158, -13.496], [0.776, 6.451, -13.361], [-2.445, 5.297, -13.265], [-6.583, 7.426, -13.29], [-3.427, 8.557, -13.289], [-5.602, 4.186, -13.241], [-0.316, 4.297, -12.504], [-5.444, 9.665, -12.287], [-3.471, 3.041, -12.199], [-1.31, 7.531, -12.398], [-7.983, 5.301, -11.832], [-4.498, 6.362, -12.262], [-2.174, 10.419, -10.79], [1.614, 6.156, -10.114], [-1.772, 2.035, -10.362], [-1.18, 6.31, -10.084], [-6.125, 6.132, -10.204], [2.194, 8.334, -8.863], [-2.001, 8.463, -8.938], [-1.95, 4.144, -8.911], [-6.105, 3.98, -8.901], [-6.171, 8.232, -8.783], [0.057, 8.419, -7.4], [-4.057, 4.14, -7.407], [-4.026, 8.313, -7.394], [0.137, -0.043, -7.418], [0.066, 4.109, -7.316], [-4.148, 2.101, -5.878], [-4.146, 6.23, -5.918], [-4.158, 10.409, -5.916], [0.017, 2.019, -5.885], [0.014, 6.278, -5.932], [2.087, 6.262, -4.428], [-2.087, 2.087, -4.428], [-2.087, 6.262, -4.428], [-2.087, 10.436, -4.428], [-6.262, 6.262, -4.428], [2.087, 8.349, -2.952], [-2.087, 4.174, -2.952], [-2.087, 8.349, -2.952], [-6.262, 4.174, -2.952], [2.087, 4.174, -2.952], [-4.174, 8.349, -1.476], [0.0, 0.0, -1.476], [0.0, 4.174, -1.476], [0.0, 8.349, -1.476], [-4.174, 4.174, -1.476], [-4.174, 10.436, 0.0], [0.0, 2.087, 0.0], [0.0, 6.262, 0.0], [-4.174, 2.087, 0.0], [-4.174, 6.262, 0.0], [-2.087, 6.262, 1.476], [-2.087, 10.436, 1.476], [-6.262, 6.262, 1.476], [2.087, 6.262, 1.476], [-2.087, 2.087, 1.476], [-2.087, 8.349, 2.952], [-6.262, 4.174, 2.952], [2.087, 4.174, 2.952], [2.087, 8.349, 2.952], [-2.087, 4.174, 2.952], [0.0, 4.174, 4.428], [0.0, 8.349, 4.428], [-4.174, 4.174, 4.428], [-4.174, 8.349, 4.428], [0.0, 0.0, 4.428], [0.009, 6.244, 5.883], [-4.202, 2.079, 5.89], [-4.12, 6.26, 5.917], [-4.165, 10.443, 5.896], [-0.038, 2.092, 5.956], [-6.229, 6.236, 7.352], [2.092, 6.212, 7.33], [-2.18, 2.104, 7.428], [-2.01, 6.203, 7.436], [-2.097, 10.394, 7.394], [-2.064, 8.316, 8.835], [-6.153, 4.153, 8.858], [1.895, 8.259, 8.925], [-2.138, 4.152, 9.007], [-6.147, 8.358, 8.968], [0.011, 0.456, 10.066], [-0.036, 3.284, 10.222], [-4.215, 5.152, 10.359], [-0.314, 9.25, 10.551], [1.869, 6.244, 10.625], [-3.891, 8.117, 10.644], [-0.085, 6.827, 12.173], [3.296, 7.648, 12.31], [1.394, 3.81, 12.392], [-2.012, 2.663, 12.449], [-5.997, 4.56, 12.447], [0.2, 1.584, 13.156], [-4.907, 6.771, 13.335], [1.101, 8.874, 13.329], [-2.912, 10.756, 13.385], [-0.944, 4.743, 13.429], [-2.03, 7.826, 13.468], [-4.02, 3.575, 13.582], [2.303, 5.745, 13.684], [3.342, 7.855, 14.944], [1.194, 3.641, 14.962], [-6.088, 4.659, 14.994], [-2.968, 5.738, 14.99], [0.126, 6.792, 15.005], [-0.9, 9.833, 15.002], [-1.901, 2.594, 15.024], [-3.997, 8.841, 15.059], [0.179, 1.548, 16.487], [-5.065, 6.75, 16.533], [1.22, 8.852, 16.532], [-2.957, 10.938, 16.559], [-0.884, 4.667, 16.557], [-4.013, 3.612, 16.612], [-1.936, 7.802, 16.603], [2.253, 5.726, 16.629], [-6.104, 4.672, 18.119], [-0.881, 9.876, 18.157], [-1.918, 2.569, 18.119], [3.303, 7.814, 18.105], [-4.012, 8.842, 18.159], [-2.973, 5.708, 18.133], [0.156, 6.762, 18.13], [1.207, 3.622, 18.088], [-2.966, 10.935, 19.694], [-1.927, 7.799, 19.708], [1.208, 8.844, 19.685], [2.252, 5.715, 19.687], [-5.059, 6.752, 19.665], [-4.016, 3.615, 19.706], [-0.884, 4.657, 19.662], [0.163, 1.538, 19.659], [-6.095, 4.67, 21.243], [-0.888, 9.88, 21.275], [-1.936, 2.57, 21.239], [3.293, 7.805, 21.229], [-4.004, 8.848, 21.245], [-2.972, 5.706, 21.228], [0.154, 6.754, 21.244], [1.208, 3.622, 21.197]]}}, {"contact_face": "(110)", "contact_strains_percent": [2.8, -3.1], "area_angstrom2": 87.1, "formula": "In40Ir31P48Sc35", "electron_barrier_eV": 0.46, "hole_barrier_eV": 0.87, "interface_energy_J_per_m2": 0.36, "rough_electron_barriers_at_the_semiconductors_upper_and_lower_faces_from_the_field_in_its_middle_eV": [0.58, 0.34], "k_mesh": [4, 4, 1], "largest_force_eV_per_angstrom": 0.074, "relaxation_settled": true, "thickest_mixed_layer_angstrom": 2.7, "contact_atoms": 66, "contact_atoms_over_3.6_angstrom_from_the_semiconductors": 30, "structure_from_the_learned_potential": {"lattice_angstrom": [[4.174, 8.349, 0.0], [-8.349, 4.174, 0.0], [3.23, 3.2, 38.252]], "species": ["Sc", "Sc", "Sc", "Sc", "Ir", "Ir", "Ir", "Sc", "Ir", "Sc", "Ir", "Ir", "P", "P", "P", "Ir", "Sc", "P", "Ir", "Sc", "Sc", "Sc", "Sc", "Ir", "P", "P", "P", "In", "In", "In", "In", "In", "P", "P", "P", "P", "P", "In", "In", "In", "In", "In", "P", "P", "P", "P", "P", "In", "In", "In", "In", "In", "P", "P", "P", "P", "P", "In", "In", "In", "In", "In", "P", "P", "P", "P", "P", "In", "In", "In", "In", "In", "P", "P", "P", "P", "P", "In", "In", "In", "In", "In", "P", "P", "P", "P", "P", "In", "In", "In", "In", "In", "P", "P", "P", "P", "P", "In", "In", "In", "In", "In", "Sc", "P", "P", "Ir", "Ir", "Sc", "Sc", "Sc", "Sc", "Ir", "Sc", "P", "Ir", "P", "P", "P", "Ir", "Ir", "Sc", "Ir", "Sc", "Ir", "Ir", "Ir", "Sc", "Sc", "Sc", "Sc", "Ir", "Ir", "Ir", "Ir", "Ir", "Ir", "Sc", "Sc", "Sc", "Sc", "Sc", "Sc", "Ir", "Ir", "Ir", "Ir", "Ir", "Ir", "Sc", "Sc", "Sc", "Sc", "Sc", "Sc"], "cartesian_positions_angstrom": [[-1.166, 6.191, -15.794], [1.607, 4.857, -15.759], [-3.342, 2.001, -15.722], [-6.084, 3.424, -15.618], [-0.875, 3.35, -15.714], [-4.354, 10.38, -15.647], [-1.601, 8.974, -15.648], [-3.947, 7.606, -15.419], [1.185, 7.569, -15.63], [-0.56, 0.559, -15.438], [-3.651, 4.745, -15.504], [-6.441, 6.219, -15.473], [0.264, 2.567, -13.778], [-2.474, 5.678, -13.592], [1.577, 8.997, -13.557], [-0.114, 4.916, -13.519], [-3.096, 9.996, -13.363], [-6.216, 7.879, -13.386], [-0.62, 10.745, -13.337], [-0.796, 7.938, -13.241], [2.274, 6.578, -13.213], [-5.201, 5.144, -13.126], [-2.269, 3.188, -13.067], [-0.458, 0.982, -12.333], [-3.346, 7.235, -12.318], [0.209, 6.212, -11.584], [-4.243, 11.258, -11.462], [-1.62, 10.656, -10.714], [-7.054, 6.082, -10.459], [-2.017, 1.853, -10.283], [-1.924, 6.426, -10.192], [2.191, 6.224, -9.988], [-2.111, 4.157, -8.978], [-6.175, 4.17, -8.934], [-2.04, 8.596, -8.926], [-6.285, 8.121, -8.933], [2.016, 8.33, -8.587], [-0.117, 8.396, -7.254], [-4.154, 4.226, -7.414], [-4.157, 8.303, -7.462], [0.098, -0.051, -7.363], [-0.004, 4.153, -7.417], [-4.181, 2.165, -5.877], [-4.152, 6.273, -5.911], [-4.176, 10.372, -5.927], [0.01, 2.071, -5.921], [-0.017, 6.235, -5.91], [2.087, 6.262, -4.428], [-2.087, 2.087, -4.428], [-2.087, 6.262, -4.428], [-2.087, 10.436, -4.428], [-6.262, 6.262, -4.428], [2.087, 8.349, -2.952], [-2.087, 4.174, -2.952], [-2.087, 8.349, -2.952], [-6.262, 4.174, -2.952], [2.087, 4.174, -2.952], [-4.174, 8.349, -1.476], [0.0, 0.0, -1.476], [0.0, 4.174, -1.476], [0.0, 8.349, -1.476], [-4.174, 4.174, -1.476], [-4.174, 10.436, 0.0], [0.0, 2.087, 0.0], [0.0, 6.262, 0.0], [-4.174, 2.087, 0.0], [-4.174, 6.262, 0.0], [-2.087, 6.262, 1.476], [-2.087, 10.436, 1.476], [-6.262, 6.262, 1.476], [2.087, 6.262, 1.476], [-2.087, 2.087, 1.476], [-2.087, 8.349, 2.952], [-6.262, 4.174, 2.952], [2.087, 4.174, 2.952], [2.087, 8.349, 2.952], [-2.087, 4.174, 2.952], [0.0, 4.174, 4.428], [0.0, 8.349, 4.428], [-4.174, 4.174, 4.428], [-4.174, 8.349, 4.428], [0.0, 0.0, 4.428], [-0.004, 6.263, 5.898], [-4.143, 2.073, 5.884], [-4.203, 6.272, 5.916], [-4.158, 10.44, 5.894], [-0.037, 2.081, 5.932], [-6.309, 6.263, 7.415], [2.088, 6.312, 7.364], [-2.114, 2.024, 7.448], [-2.102, 6.29, 7.372], [-2.046, 10.363, 7.339], [-5.941, 8.398, 8.759], [-2.139, 4.182, 8.772], [-6.437, 4.095, 8.779], [-1.818, 8.324, 8.919], [1.929, 8.316, 9.007], [-4.339, 4.147, 10.104], [-3.85, 8.606, 10.35], [-4.289, 12.173, 10.37], [-0.048, 8.049, 10.845], [1.598, 5.343, 10.865], [-1.277, 4.304, 11.168], [-0.188, 2.074, 11.553], [-4.521, 6.366, 11.643], [-4.44, 10.33, 12.375], [-3.638, 4.467, 12.658], [-7.163, 4.586, 13.124], [-2.17, 1.902, 13.297], [-2.581, 7.193, 13.317], [0.657, 6.056, 13.438], [-0.315, 8.754, 13.506], [-5.489, 7.942, 13.448], [-2.492, 10.088, 13.577], [0.368, 3.135, 13.609], [2.762, 7.759, 13.663], [-1.6, 4.76, 13.758], [-4.675, 2.835, 13.807], [-0.588, 0.652, 15.617], [-6.206, 3.394, 15.628], [-4.529, 10.255, 15.524], [-1.272, 6.214, 15.716], [-3.748, 4.807, 15.574], [-3.53, 2.004, 15.788], [-4.131, 7.502, 15.773], [1.439, 4.791, 15.799], [-6.565, 6.179, 15.777], [1.118, 7.641, 15.824], [-1.771, 8.879, 15.877], [-0.988, 3.356, 15.917], [0.364, 2.56, 18.072], [2.458, 6.762, 18.01], [-2.486, 3.985, 18.033], [-0.363, 8.16, 18.079], [-5.214, 5.354, 18.006], [-3.159, 9.549, 18.055], [-2.086, 1.203, 18.054], [0.011, 5.387, 18.058], [-4.898, 2.606, 18.061], [-2.8, 6.742, 18.055], [-7.671, 3.95, 17.966], [-5.559, 8.168, 18.05], [-0.714, 0.426, 20.263], [1.377, 4.598, 20.358], [-3.553, 1.835, 20.352], [-1.444, 6.029, 20.329], [-6.277, 3.2, 20.339], [-4.217, 7.409, 20.388], [0.991, 7.386, 20.29], [-1.087, 3.228, 20.301], [-1.773, 8.801, 20.399], [-3.874, 4.602, 20.335], [-4.555, 10.149, 20.311], [-6.624, 6.015, 20.316]]}, "structure_relaxed_in_r2scan": {"lattice_angstrom": [[4.174, 8.349, 0.0], [-8.349, 4.174, 0.0], [3.213, 3.153, 38.227]], "species": ["Sc", "Sc", "Sc", "Sc", "Ir", "Ir", "Ir", "Sc", "Ir", "Sc", "Ir", "Ir", "P", "P", "P", "Ir", "Sc", "P", "Ir", "Sc", "Sc", "Sc", "Sc", "Ir", "P", "P", "P", "In", "In", "In", "In", "In", "P", "P", "P", "P", "P", "In", "In", "In", "In", "In", "P", "P", "P", "P", "P", "In", "In", "In", "In", "In", "P", "P", "P", "P", "P", "In", "In", "In", "In", "In", "P", "P", "P", "P", "P", "In", "In", "In", "In", "In", "P", "P", "P", "P", "P", "In", "In", "In", "In", "In", "P", "P", "P", "P", "P", "In", "In", "In", "In", "In", "P", "P", "P", "P", "P", "In", "In", "In", "In", "In", "Sc", "P", "P", "Ir", "Ir", "Sc", "Sc", "Sc", "Sc", "Ir", "Sc", "P", "Ir", "P", "P", "P", "Ir", "Ir", "Sc", "Ir", "Sc", "Ir", "Ir", "Ir", "Sc", "Sc", "Sc", "Sc", "Ir", "Ir", "Ir", "Ir", "Ir", "Ir", "Sc", "Sc", "Sc", "Sc", "Sc", "Sc", "Ir", "Ir", "Ir", "Ir", "Ir", "Ir", "Sc", "Sc", "Sc", "Sc", "Sc", "Sc"], "cartesian_positions_angstrom": [[-1.123, 6.213, -15.792], [1.616, 4.883, -15.72], [-3.32, 2.025, -15.725], [-6.07, 3.448, -15.631], [-0.865, 3.344, -15.692], [-4.337, 10.4, -15.649], [-1.584, 8.996, -15.646], [-3.915, 7.642, -15.442], [1.2, 7.605, -15.633], [-0.544, 0.555, -15.432], [-3.602, 4.746, -15.523], [-6.426, 6.249, -15.461], [0.266, 2.541, -13.803], [-2.438, 5.633, -13.621], [1.579, 8.999, -13.553], [-0.114, 4.867, -13.474], [-3.092, 10.03, -13.383], [-6.221, 7.889, -13.334], [-0.606, 10.744, -13.356], [-0.792, 7.946, -13.259], [2.274, 6.584, -13.201], [-5.185, 5.184, -13.155], [-2.225, 3.155, -12.998], [-0.485, 0.957, -12.373], [-3.345, 7.187, -12.38], [0.204, 6.221, -11.574], [-4.259, 11.234, -11.461], [-1.648, 10.701, -10.734], [-6.923, 6.083, -10.58], [-1.752, 1.85, -10.166], [-1.958, 6.42, -10.206], [2.204, 6.232, -9.964], [-2.139, 4.16, -8.965], [-6.197, 4.188, -8.924], [-2.062, 8.602, -8.947], [-6.283, 8.111, -8.948], [2.011, 8.318, -8.554], [-0.151, 8.397, -7.265], [-4.179, 4.224, -7.403], [-4.162, 8.303, -7.469], [0.102, -0.055, -7.35], [-0.01, 4.157, -7.435], [-4.183, 2.159, -5.877], [-4.156, 6.28, -5.906], [-4.178, 10.369, -5.919], [0.006, 2.08, -5.92], [-0.022, 6.234, -5.915], [2.087, 6.262, -4.428], [-2.087, 2.087, -4.428], [-2.087, 6.262, -4.428], [-2.087, 10.436, -4.428], [-6.262, 6.262, -4.428], [2.087, 8.349, -2.952], [-2.087, 4.174, -2.952], [-2.087, 8.349, -2.952], [-6.262, 4.174, -2.952], [2.087, 4.174, -2.952], [-4.174, 8.349, -1.476], [0.0, 0.0, -1.476], [0.0, 4.174, -1.476], [0.0, 8.349, -1.476], [-4.174, 4.174, -1.476], [-4.174, 10.436, 0.0], [0.0, 2.087, 0.0], [0.0, 6.262, 0.0], [-4.174, 2.087, 0.0], [-4.174, 6.262, 0.0], [-2.087, 6.262, 1.476], [-2.087, 10.436, 1.476], [-6.262, 6.262, 1.476], [2.087, 6.262, 1.476], [-2.087, 2.087, 1.476], [-2.087, 8.349, 2.952], [-6.262, 4.174, 2.952], [2.087, 4.174, 2.952], [2.087, 8.349, 2.952], [-2.087, 4.174, 2.952], [0.0, 4.174, 4.428], [0.0, 8.349, 4.428], [-4.174, 4.174, 4.428], [-4.174, 8.349, 4.428], [0.0, 0.0, 4.428], [-0.024, 6.264, 5.903], [-4.142, 2.081, 5.88], [-4.202, 6.274, 5.914], [-4.165, 10.443, 5.894], [-0.048, 2.084, 5.927], [-6.312, 6.275, 7.396], [2.072, 6.318, 7.362], [-2.122, 2.026, 7.456], [-2.117, 6.307, 7.402], [-2.041, 10.395, 7.336], [-5.928, 8.408, 8.747], [-2.166, 4.182, 8.791], [-6.449, 4.127, 8.772], [-1.79, 8.366, 8.928], [1.935, 8.314, 9.015], [-4.379, 4.127, 10.139], [-3.846, 8.702, 10.316], [-4.288, 12.19, 10.377], [-0.015, 8.042, 10.848], [1.571, 5.256, 10.879], [-1.328, 4.302, 11.176], [-0.159, 2.114, 11.539], [-4.318, 6.424, 11.576], [-4.492, 10.372, 12.41], [-3.666, 4.477, 12.691], [-7.292, 4.53, 13.173], [-2.155, 1.993, 13.3], [-2.527, 7.202, 13.343], [0.714, 6.005, 13.471], [-0.179, 8.745, 13.533], [-5.444, 7.886, 13.438], [-2.503, 10.054, 13.524], [0.406, 3.162, 13.612], [2.654, 7.826, 13.651], [-1.598, 4.795, 13.792], [-4.672, 2.808, 13.838], [-0.638, 0.627, 15.666], [-6.188, 3.375, 15.612], [-4.542, 10.249, 15.485], [-1.246, 6.222, 15.743], [-3.73, 4.798, 15.598], [-3.485, 2.01, 15.785], [-4.11, 7.486, 15.751], [1.467, 4.785, 15.796], [-6.565, 6.148, 15.767], [1.103, 7.614, 15.865], [-1.761, 8.896, 15.866], [-0.962, 3.345, 15.913], [0.378, 2.54, 18.056], [2.473, 6.736, 18.016], [-2.47, 3.977, 18.033], [-0.363, 8.156, 18.068], [-5.199, 5.36, 17.991], [-3.146, 9.53, 18.042], [-2.079, 1.187, 18.072], [0.021, 5.369, 18.062], [-4.891, 2.598, 18.058], [-2.787, 6.737, 18.051], [-7.66, 3.919, 17.965], [-5.551, 8.151, 18.031], [-0.696, 0.4, 20.268], [1.386, 4.569, 20.336], [-3.544, 1.823, 20.338], [-1.446, 6.003, 20.328], [-6.283, 3.175, 20.346], [-4.216, 7.375, 20.374], [1.003, 7.37, 20.275], [-1.076, 3.206, 20.276], [-1.763, 8.789, 20.372], [-3.874, 4.579, 20.317], [-4.546, 10.13, 20.3], [-6.622, 5.982, 20.297]]}}, {"contact_face": "(210)", "contact_strains_percent": [6.1, -5.1], "area_angstrom2": 69.7, "formula": "In32Ir23P37Sc28", "electron_barrier_eV": 0.29, "hole_barrier_eV": 1.04, "interface_energy_J_per_m2": 0.31, "rough_electron_barriers_at_the_semiconductors_upper_and_lower_faces_from_the_field_in_its_middle_eV": [0.46, 0.12], "k_mesh": [4, 4, 1], "largest_force_eV_per_angstrom": 0.077, "relaxation_settled": true, "thickest_mixed_layer_angstrom": 2.0, "contact_atoms": 51, "contact_atoms_over_3.6_angstrom_from_the_semiconductors": 23, "structure_from_the_learned_potential": {"lattice_angstrom": [[-8.349, 0.0, 0.0], [-4.174, -8.349, 0.0], [3.191, -1.419, 37.462]], "species": ["Sc", "Sc", "Sc", "Ir", "Ir", "Ir", "Sc", "Sc", "Sc", "P", "Ir", "Ir", "P", "Sc", "P", "Sc", "P", "Sc", "In", "In", "In", "In", "P", "P", "P", "P", "In", "In", "In", "In", "P", "P", "P", "P", "In", "In", "In", "In", "P", "P", "P", "P", "In", "In", "In", "In", "P", "P", "P", "P", "In", "In", "In", "In", "P", "P", "P", "P", "In", "In", "In", "In", "P", "P", "P", "P", "In", "In", "In", "In", "P", "P", "P", "P", "In", "In", "In", "In", "Sc", "P", "P", "P", "P", "P", "Sc", "Sc", "Sc", "Ir", "Ir", "Ir", "Sc", "Sc", "Sc", "Ir", "Ir", "Ir", "Sc", "Sc", "Sc", "Ir", "Ir", "Ir", "Sc", "Sc", "Sc", "Ir", "Ir", "Ir", "Sc", "Sc", "Sc", "Ir", "Ir", "Ir", "Sc", "Sc", "Sc", "Ir", "Ir", "Ir"], "cartesian_positions_angstrom": [[-1.964, -0.6, -15.531], [-8.919, -3.38, -15.486], [-7.568, -6.158, -15.391], [-4.835, -0.13, -14.847], [-10.334, -5.732, -14.807], [-3.379, -2.923, -14.789], [-11.793, -8.144, -14.16], [-4.602, -5.253, -14.074], [-6.064, -2.5, -14.011], [-3.496, -1.203, -13.22], [-6.68, -7.394, -13.044], [-1.269, -1.775, -13.006], [-6.917, -4.969, -12.996], [-9.401, -4.404, -12.635], [-11.242, -6.216, -12.311], [-9.452, -8.155, -12.041], [-7.465, -1.494, -12.021], [-4.746, -7.897, -11.236], [-2.631, -2.123, -10.598], [-7.248, -6.245, -10.557], [-5.659, -2.349, -10.282], [-10.086, -6.141, -9.866], [-6.252, -8.338, -9.035], [-6.335, -4.356, -8.923], [-6.238, -0.115, -8.888], [-2.145, -3.965, -8.778], [-0.041, -0.026, -7.43], [-4.139, 0.005, -7.38], [-8.344, -4.107, -7.359], [-4.26, -4.241, -7.366], [-4.175, -6.316, -5.916], [-8.34, -6.24, -5.929], [-8.345, -2.051, -5.895], [-4.181, -2.107, -5.934], [-6.262, -2.087, -4.428], [-2.087, -2.087, -4.428], [-6.262, -6.262, -4.428], [-10.436, -6.262, -4.428], [-10.436, -8.349, -2.952], [-6.262, -8.349, -2.952], [-6.262, -4.174, -2.952], [-2.087, -4.174, -2.952], [-4.174, -4.174, -1.476], [-8.349, -4.174, -1.476], [0.0, 0.0, -1.476], [-4.174, 0.0, -1.476], [-4.174, -2.087, 0.0], [-8.349, -2.087, 0.0], [-4.174, -6.262, 0.0], [-8.349, -6.262, 0.0], [-10.436, -6.262, 1.476], [-6.262, -6.262, 1.476], [-6.262, -2.087, 1.476], [-2.087, -2.087, 1.476], [-2.087, -4.174, 2.952], [-6.262, -4.174, 2.952], [-10.436, -8.349, 2.952], [-6.262, -8.349, 2.952], [-4.174, 0.0, 4.428], [0.0, 0.0, 4.428], [-4.174, -4.174, 4.428], [-8.349, -4.174, 4.428], [-8.378, -6.284, 5.9], [-4.147, -6.28, 5.885], [-4.173, -2.066, 5.93], [-8.349, -2.069, 5.924], [-2.083, -2.034, 7.422], [-6.263, -2.02, 7.411], [-10.447, -6.303, 7.406], [-6.255, -6.289, 7.298], [-6.278, -4.184, 8.728], [-2.14, -4.17, 8.812], [-6.23, -8.278, 8.91], [-6.292, -0.036, 9.077], [-8.364, -4.697, 10.08], [-4.255, -4.568, 10.244], [-8.259, -7.597, 10.335], [-4.301, -7.444, 10.448], [-6.265, -1.101, 11.708], [-4.125, -2.575, 11.841], [-7.814, -3.253, 12.201], [-10.749, -6.883, 12.442], [-8.87, -1.329, 12.518], [-6.077, -6.699, 12.912], [-8.453, -5.882, 13.139], [-3.11, -0.559, 13.152], [-1.982, -3.399, 13.174], [-9.809, -8.248, 14.107], [-4.448, -2.68, 14.194], [-2.865, -5.572, 14.246], [-4.282, -7.79, 14.527], [-5.625, -4.91, 14.68], [-7.128, -2.201, 14.668], [-1.513, -1.617, 15.3], [-7.067, -7.146, 15.34], [-8.48, -4.37, 15.424], [-9.802, -6.561, 16.251], [-4.239, -0.995, 16.235], [-2.883, -3.752, 16.255], [-4.297, -6.026, 16.851], [-5.695, -3.219, 16.878], [-7.075, -0.458, 16.841], [-7.029, -5.458, 17.572], [-8.436, -2.673, 17.583], [-5.632, -8.247, 17.528], [-9.82, -4.89, 18.364], [-2.847, -2.098, 18.352], [-8.402, -7.664, 18.331], [-4.281, -4.335, 19.051], [-5.684, -1.538, 19.033], [-11.263, -7.114, 19.059], [-7.02, -3.764, 19.79], [-8.454, -0.965, 19.778], [-5.634, -6.545, 19.801], [-9.832, -3.232, 20.474], [-2.894, -0.425, 20.447], [-8.429, -6.017, 20.477], [-4.226, -2.7, 21.2], [-9.856, -8.241, 21.207], [-2.865, -5.455, 21.233]]}, "structure_relaxed_in_r2scan": {"lattice_angstrom": [[-8.349, 0.0, 0.0], [-4.174, -8.349, 0.0], [3.201, -1.424, 37.465]], "species": ["Sc", "Sc", "Sc", "Ir", "Ir", "Ir", "Sc", "Sc", "Sc", "P", "Ir", "Ir", "P", "Sc", "P", "Sc", "P", "Sc", "In", "In", "In", "In", "P", "P", "P", "P", "In", "In", "In", "In", "P", "P", "P", "P", "In", "In", "In", "In", "P", "P", "P", "P", "In", "In", "In", "In", "P", "P", "P", "P", "In", "In", "In", "In", "P", "P", "P", "P", "In", "In", "In", "In", "P", "P", "P", "P", "In", "In", "In", "In", "P", "P", "P", "P", "In", "In", "In", "In", "Sc", "P", "P", "P", "P", "P", "Sc", "Sc", "Sc", "Ir", "Ir", "Ir", "Sc", "Sc", "Sc", "Ir", "Ir", "Ir", "Sc", "Sc", "Sc", "Ir", "Ir", "Ir", "Sc", "Sc", "Sc", "Ir", "Ir", "Ir", "Sc", "Sc", "Sc", "Ir", "Ir", "Ir", "Sc", "Sc", "Sc", "Ir", "Ir", "Ir"], "cartesian_positions_angstrom": [[-1.977, -0.608, -15.535], [-8.932, -3.376, -15.454], [-7.568, -6.175, -15.399], [-4.84, -0.146, -14.856], [-10.314, -5.754, -14.765], [-3.395, -2.936, -14.805], [-11.811, -8.17, -14.167], [-4.622, -5.242, -14.06], [-6.056, -2.521, -13.992], [-3.485, -1.218, -13.216], [-6.649, -7.394, -13.022], [-1.263, -1.803, -13.026], [-6.934, -4.969, -12.976], [-9.396, -4.394, -12.6], [-11.275, -6.204, -12.316], [-9.416, -8.104, -12.151], [-7.464, -1.483, -12.055], [-4.725, -7.898, -11.226], [-2.634, -2.136, -10.586], [-7.22, -6.216, -10.568], [-5.633, -2.294, -10.294], [-10.032, -6.149, -9.901], [-6.256, -8.338, -9.024], [-6.32, -4.331, -8.946], [-6.266, -0.087, -8.864], [-2.134, -3.997, -8.765], [-0.048, -0.011, -7.419], [-4.146, 0.004, -7.385], [-8.329, -4.102, -7.373], [-4.263, -4.252, -7.384], [-4.179, -6.301, -5.897], [-8.341, -6.241, -5.922], [-8.348, -2.054, -5.887], [-4.183, -2.111, -5.932], [-6.262, -2.087, -4.428], [-2.087, -2.087, -4.428], [-6.262, -6.262, -4.428], [-10.436, -6.262, -4.428], [-10.436, -8.349, -2.952], [-6.262, -8.349, -2.952], [-6.262, -4.174, -2.952], [-2.087, -4.174, -2.952], [-4.174, -4.174, -1.476], [-8.349, -4.174, -1.476], [0.0, 0.0, -1.476], [-4.174, 0.0, -1.476], [-4.174, -2.087, 0.0], [-8.349, -2.087, 0.0], [-4.174, -6.262, 0.0], [-8.349, -6.262, 0.0], [-10.436, -6.262, 1.476], [-6.262, -6.262, 1.476], [-6.262, -2.087, 1.476], [-2.087, -2.087, 1.476], [-2.087, -4.174, 2.952], [-6.262, -4.174, 2.952], [-10.436, -8.349, 2.952], [-6.262, -8.349, 2.952], [-4.174, 0.0, 4.428], [0.0, 0.0, 4.428], [-4.174, -4.174, 4.428], [-8.349, -4.174, 4.428], [-8.376, -6.281, 5.899], [-4.142, -6.28, 5.879], [-4.167, -2.067, 5.919], [-8.343, -2.069, 5.911], [-2.075, -2.042, 7.413], [-6.258, -2.014, 7.409], [-10.448, -6.301, 7.422], [-6.246, -6.297, 7.305], [-6.231, -4.178, 8.714], [-2.123, -4.165, 8.814], [-6.238, -8.301, 8.907], [-6.302, -0.03, 9.082], [-8.324, -4.678, 10.048], [-4.223, -4.585, 10.268], [-8.26, -7.575, 10.321], [-4.306, -7.446, 10.428], [-6.314, -1.091, 11.748], [-4.118, -2.526, 11.811], [-7.85, -3.282, 12.209], [-10.787, -6.866, 12.422], [-8.877, -1.34, 12.471], [-6.113, -6.715, 12.96], [-8.478, -5.891, 13.104], [-3.107, -0.564, 13.183], [-2.006, -3.385, 13.218], [-9.812, -8.232, 14.121], [-4.52, -2.67, 14.184], [-2.849, -5.559, 14.258], [-4.255, -7.775, 14.51], [-5.643, -4.914, 14.689], [-7.156, -2.198, 14.653], [-1.514, -1.607, 15.318], [-7.09, -7.149, 15.362], [-8.492, -4.364, 15.436], [-9.783, -6.562, 16.257], [-4.242, -1.001, 16.237], [-2.889, -3.742, 16.256], [-4.27, -6.02, 16.863], [-5.681, -3.226, 16.88], [-7.066, -0.458, 16.842], [-7.021, -5.454, 17.577], [-8.435, -2.671, 17.58], [-5.627, -8.241, 17.535], [-9.808, -4.892, 18.363], [-2.859, -2.098, 18.354], [-8.393, -7.668, 18.344], [-4.286, -4.339, 19.06], [-5.686, -1.54, 19.028], [-11.253, -7.112, 19.065], [-7.027, -3.777, 19.776], [-8.448, -0.971, 19.767], [-5.652, -6.551, 19.809], [-9.829, -3.237, 20.475], [-2.89, -0.436, 20.47], [-8.425, -6.026, 20.501], [-4.236, -2.697, 21.177], [-9.848, -8.247, 21.21], [-2.86, -5.462, 21.235]]}}], "notes_on_the_results": {"notes": ["in cells 1, 2, 3 and 4 the two interfaces together are rich in the semiconductor's anions, as the search could choose among a face's endings and add atoms; a real contact with fewer to draw on could have another barrier", "at electron barriers under 0.09 eV the Fermi level is inside r²SCAN's own conduction band, whose electrons may hold the barrier up", "in all of its cells the two crystals have mixed, so the interface isn't abrupt: the barrier there is that of the mixed layer found, and not of the contact's own crystal and face, and the interface energy includes the heat of that reaction, as far as this thin cell and short search let it go", "the search could add or remove atoms at the chemical potentials given, as if from a reservoir, and the interface energy includes what that gained; had the two crystals been their only source, with pure elements left over, the same cells would give 1.27 J/m², or less if those elements reacted in turn"]}, "run_times": ["structure search with the learned potential PET-MAD, 4 runs (120 to 169 atoms): 420 to 602 s each on 16 vCPUs (Intel Xeon).", "r²SCAN relaxation in our DFT code, 4 runs (120 to 169 atoms): 111 to 776 s each on 16 vCPUs (AMD EPYC, Intel Xeon).", "r²SCAN single point in our DFT code (169 atoms): 378 s on 60 vCPUs (AMD EPYC).", "r²SCAN single point in our DFT code, 2 runs (154 to 159 atoms): 151 to 191 s each on 60 vCPUs (AMD EPYC).", "r²SCAN single point in our DFT code (120 atoms): 238 s on 16 vCPUs (AMD EPYC)."]}